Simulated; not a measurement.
{"formula": "CsNbOBr4", "space_group": "C2", "property": "orbital make-up of the electronic states", "method": {"name": "r²SCAN+rVV10, with Löwdin's projections of the states", "program": "our DFT code", "known_error": "In our tests on 61 crystals, our DFT code and VASP agreed within 0.05 eV on a centre and 1 point on a share nine times in ten, but another choice of orbitals often changes a share by 10 to 60% of itself, and typically moves a centre by 0.1 eV, or by 0.3 for an early metal's d and 0.7 for a metal's p."}, "notes": ["Our DFT code projects the states on free atoms' orbitals, made orthogonal by Löwdin's method, and our own script averages over energy, so counts and shares are approximate.", "A shell's centre is the mean energy of the middle 80% of its filled states, over all its element's atoms, and its marks are the means around their 10% and 90% points. Its count includes its share of the bonds, so a formally empty shell has one too.", "What a shell has below the lowest energy that is counted, as in the 2s bands of N, O and F, is left out, so its count can be short.", "Energies are from the valence-band top, and states are counted down to −12 eV, or −17 for Cs 5p. A shell may have gaps between its marks, so its centre is a mean and needn't be a level. Weight in a distant band can pull a mark far out, and the centre too.", "The shares of the highest filled and the lowest empty state are means over any states that are degenerate with them. Those within 0.3 eV can differ, since a flatter band nearby can outweigh that state.", "The rest of the states lies in shells that aren't named, such as most elements' outer s, or in no orbital, as between the atoms. Most metals' empty p shells aren't projected on, so their neighbours' counts and shares take in part of that weight.", "The empty d shell of Cs isn't projected on, so the other atoms' shares take in part of that weight.", "These states are calculated without spin–orbit coupling, which would split Br 4p and Cs 5p.", "The remaining notes are on the crystal's structure and ground state.", "The gap of a halide in r²SCAN+rVV10 is typically 25 to 35% too narrow, by our tests."], "caution": "The crystal's structure or ground state is in some doubt; see the notes after the results.", "structure": {"cell": {"a": 12.97, "b": 4.059, "c": 8.337, "beta": 110.05}, "sites": [["Cs", "2a", 0, 0, 0], ["Nb", "2b", 0, 0.571, 0.5], ["O", "2b", 0, 1.0024, 0.5], ["Br", "4c", 0.1421, 0.4937, 0.3566], ["Br", "4c", 0.1534, 0.4975, 0.7914]], "relaxed_in": "r²SCAN+rVV10", "starting_structure": "a calculated one, made by putting other elements into a structure from the Materials Project or the Crystallography Open Database and relaxing it with the learned potential PET-OMat"}, "values": {"filled_shells": {"Cs 5p": {"electrons_per_atom": 6.0, "centre_eV": -6.68, "lower_mark_eV": -7.1, "upper_mark_eV": -6.3}, "Nb 4d": {"electrons_per_atom": 3.0, "centre_eV": -3.07, "lower_mark_eV": -4.5, "upper_mark_eV": -1.6}, "O 2p": {"electrons_per_atom": 4.6, "centre_eV": -3.29, "lower_mark_eV": -4.8, "upper_mark_eV": -1.2}, "Br 4p": {"electrons_per_atom": 5.4, "centre_eV": -1.31, "lower_mark_eV": -3.0, "upper_mark_eV": -0.2}}, "shares_within_0.3_eV_of_the_valence_band_top_percent": {"Br 4p": 96, "O 2p": 2, "Nb 4d": 1, "the rest": 1}, "shares_within_0.3_eV_of_the_conduction_band_bottom_percent": {"Nb 4d": 71, "Br 4p": 25, "the rest": 4}, "shares_of_the_highest_filled_state_percent": {"Br 4p": 97, "Nb 4d": 2, "the rest": 2}, "shares_of_the_lowest_empty_state_percent": {"Nb 4d": 73, "Br 4p": 22, "the rest": 6}}, "ground_state": {"method": "r²SCAN+rVV10", "program": "our DFT code", "energy_above_hull_meV_per_atom": 14, "magnetic_order": "none"}, "notes_on_the_results": {"notes": ["The highest energy at which Cs 5p holds most of the states is −6.30 eV, and the next band begins 0.70 eV above that.", "The remaining notes are on the crystal's structure and ground state.", "The crystal's strongest bonds, judged by their lengths, formed layers before its relaxation, and now form a three-dimensional network."]}, "run_times": {"this_property": ["Our DFT code, r²SCAN+rVV10 single point with density of states (7 atoms, 196 k-points, 1,575-point k-mesh for the density of states): 35 s on 16 vCPUs (AMD EPYC)."]}}